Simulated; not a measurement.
{"formula": "Sb2P5O16", "space_group": "Pc", "property": "Mössbauer parameters", "of": {"nucleus": "121Sb"}, "method": {"name": "r²SCAN", "program": "dft", "known_error": "In our tests its isomer shifts missed 16 measured ones by 0.5 mm/s on average, and its quadrupole couplings missed 83 measured ones of various elements, three of them Sb's, by 10% in the median."}, "notes": ["The parameters are for atoms at rest. Velocities are for the γ ray of 37.13 keV. The coupling is eQVzz, for the ground level's tabulated quadrupole moment Q of −543 mb (Stone, IAEA, INDC(NDS)-0833, 2021). A site's number counts its element's sites in the structure's order.", "The hyperfine field rests on the calculated magnetic order, leaves out its orbital and dipolar parts, and isn't given as a value. At Sb in Pd₂MnSb it was 15% too large (Phys. Rev. C 13, OSTI 7362589).", "The isomer shift is against InSb, from the density at the nucleus by a straight line that is fitted to the measured shifts of 16 sites. In our tests that line put InSb itself at +0.47 mm/s, and not at zero. How well it ranks similar crystals hasn't been tested.", "Spin–orbit coupling is left out, which can move the gradients at and beside Sb. In our tests it moved some heavy elements' by next to nothing, and Bi's in Bi₂Se₃ by over half.", "The gradients are those of the magnetic state, whose order, uneven filling of the orbitals or slight distortion can give a site a gradient or an asymmetry that the structure's symmetry forbids.", "Where the asymmetry is near 1, the signs and Vzz's axis say little.", "The remaining notes are on the crystal's structure and ground state.", "r²SCAN can choose the wrong magnetic order, or give one to a crystal that really has none."], "caution": "The crystal's structure or ground state is in some doubt; see the notes after the results.", "values": {"sites": {"Sb1": {"isomer_shift_mm_per_s": -1.95, "quadrupole_coupling_mm_per_s": 3.74, "Vzz_1e21_V_per_m2": -8.52, "asymmetry": 0.82, "Vzz_axis": "at 38° to its shortest bond (to O)", "contact_hyperfine_field_T": null}, "Sb2": {"isomer_shift_mm_per_s": -9.78, "quadrupole_coupling_mm_per_s": 5.69, "Vzz_1e21_V_per_m2": -13.0, "asymmetry": 0.48, "Vzz_axis": "at 51° to its shortest bond (to O)", "contact_hyperfine_field_T": null}}, "mean_isomer_shift_mm_per_s": -5.86}, "structure": {"cell": {"a": 7.311, "b": 10.575, "c": 10.509, "beta": 111.26}, "sites": [["Sb", "2a", 0, 0.1222, 0], ["Sb", "2a", 0.4669, 0.3652, 0.3994], ["P", "2a", 0.1912, 0.102, 0.3428], ["P", "2a", 0.3269, 0.3908, 0.0564], ["P", "2a", 0.5838, 0.0455, 0.3632], ["P", "2a", 0.6064, 0.1911, 0.7445], ["P", "2a", 0.6705, 0.3302, 0.99], ["O", "2a", 0.0754, 0.0586, 0.4285], ["O", "2a", 0.1043, 0.0502, 0.1966], ["O", "2a", 0.1806, 0.2867, 0.9921], ["O", "2a", 0.2208, 0.2438, 0.3459], ["O", "2a", 0.2987, 0.502, 0.9588], ["O", "2a", 0.3386, 0.4313, 0.198], ["O", "2a", 0.4003, 0.0312, 0.41], ["O", "2a", 0.5308, 0.0488, 0.7351], ["O", "2a", 0.5096, 0.2545, 0.6133], ["O", "2a", 0.542, 0.3317, 0.0815], ["O", "2a", 0.5373, 0.2468, 0.8615], ["O", "2a", 0.5958, 0.1752, 0.3156], ["O", "2a", 0.7026, 0.4571, 0.9437], ["O", "2a", 0.7531, 0.0115, 0.9798], ["O", "2a", 0.8302, 0.188, 0.8021], ["O", "2a", 0.8505, 0.2524, 0.0705]], "relaxed_in": "r²SCAN", "starting_structure": "a calculated one from the Materials Project"}, "ground_state": {"method": "r²SCAN", "program": "dft", "energy_above_hull_meV_per_atom": 54, "magnetic_order": "ferromagnetic", "kind_of_order_is_decided_in_this_method": false}, "notes_on_the_results": {"notes": ["At Sb1 the calculation gives a contact hyperfine field of +787.7 T, counted as positive along the crystal's net spin moment.", "At Sb2 the calculation gives a contact hyperfine field of +3.8 T, counted as positive along the crystal's net spin moment.", "By Löwdin's projections, Sb1's valence shell holds 1.45 s and 1.60 p electrons, of which the p orbital along the axis of Vzz holds 0.57 electrons, and the two across it 0.51 each on average; Sb2's valence shell holds 1.85 s and 1.49 p electrons, of which the p orbital along the axis of Vzz holds 0.56 electrons, and the two across it 0.47 each on average. These counts move charge from anions to cations, so they compare only between sites with like neighbours, and to about 0.03 electron. In our tests an imbalance of under 0.2 electron followed the gradient poorly. In a few test crystals an s electron was worth about −19 mm/s of shift, and a p electron +1.", "The remaining notes are on the crystal's structure and ground state.", "The magnetic order is undecided, since the lowest states are too close to rank with confidence.", "The gap depends on the order: in r²SCAN and on the same k-points, another state, with opposed spins and no net moment, has a gap that is 0.15 eV wider.", "Where a spin is spread over several atoms, as here, the gap in r²SCAN was typically about half of HSE06's in our tests.", "By the formula's charges, its Sb has a partly filled s shell, so in the real crystal those ions may split into two valences, and have no moments. In our tests the lowest forms of BaBiO₃, SrBiO₃ and BiO₂ had two Bi sites and no moments."]}, "run_times": {"this_property": ["r²SCAN single point with electric field gradients (46 atoms, 48 k-points, spin-polarised): 2.3 min on 16 vCPUs (AMD EPYC).", "r²SCAN single point (46 atoms, 48 k-points, spin-polarised): 2.4 min on 16 vCPUs (AMD EPYC).", "Together these used 75 vCPU-minutes."]}}